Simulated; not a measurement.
{"material": "La7Pt3", "space_group": "P6_3mc (186)", "method": "Plane-wave PAW DFT in our DFT code, on a perfect, fully ordered crystal, which may really be disordered, or stable only at another pressure or temperature. The main method, r²SCAN, relaxed it at 0 K within its space group, and searched its primitive cell for a lower electronic or magnetic state. Its Fermi surface is in r²SCAN, PBEsol, LAK (the meta-GGA of Lebeda, Aschebrock and Kümmel), HSE06 and r²SCAN with spin–orbit coupling, all from that structure and any moments, with no further search. Spin–orbit coupling is left out unless it's named. The interpolated bands were cut into sheets at a row of energies, for a thermal mean at 295 K, and Chambers's formula was summed over the electrons' semiclassical orbits on them, without magnetic breakdown. Except in any section on phonons, the scattering isn't calculated. Every state is assumed to have either the same mean free path λ or the same relaxation time, whose size then cancels from the weak-field Hall coefficient. In r²SCAN, PBEsol, LAK, HSE06 and r²SCAN with spin–orbit coupling the sheets are the program's coarser ones, since the run with the usual ones failed. The Hall tensors for assumed scattering in r²SCAN, PBEsol, LAK, HSE06 and r²SCAN with spin–orbit coupling, at 295 K, and any bands' parts of them, come instead from further runs, in which our own code summed the weak-field limit of Chambers's formula over the sheets' triangles, with no orbits. Those sheets were cut at the usual accuracy.", "definitions": "The Hall tensor R is that of E = (R B) × J, and is negative for electrons. Its mean is a third of its trace. The Hall density is 1/|eR|, from that mean, and counts the carriers only for a single round pocket. ρλ is the resistivity times an equal path, and its mean is that of the mean conductivity. The Hall mobility is the size of the mean R over the mean resistivity, so in an anisotropic metal it mixes directions. It's left out where the anisotropy is extreme, or puts it above the mobility for every choice of axes. The ballistic conductance is per area of the named plane. x lies along a, y in the plane of a and b, and z at right angles to both.", "tests": "Our tests, as shares of a Hall tensor's largest component (or of 0.5e-10 m³/C, if that is more), for assumed scattering: in the main method, finer meshes and sheets moved about 4,000 metals' tensors at 0 K by a median 0.3%, about one in 100 by over 10%, and the worst by 56%. Our own sum over the triangles stands in for the orbits where the usual sheets failed, where ρλ differs over tenfold between directions, or where the tensors at 0 and 295 K lie very far apart. In PBEsol, VASP with BoltzTraP2 repeated 131 cells of up to 8 atoms within a median 2.5% for equal paths and 5% for equal times, though a tenth were over about 20% off, and the worst 73%. The finer settings moved the mean transverse magnetoresistance at 100 T nm by a median 0.3% of itself and up to 20%, where it's over 0.001%. HSE06's k-mesh is twice as coarse as the others', and neither it nor the phonons' meshes were tested.", "lab_check": "Our Hall coefficients missed their lab check, which was fixed beforehand for equal paths. In 15 nonmagnetic compounds at room temperature, two of them silicides and none an aluminide, the main method's differed from the measured ones by a median 59%, with one sign wrong, and 5 of 14 elements' signs were wrong too. For equal times the compounds' differed by 57%, with no sign wrong. With the phonons' own scattering they differed by 39%, with no sign wrong, in the 14 that gave a value. Most of the measurements are of films or were read off figures, and three doubtful ones were left out. Other studies of three of our worst misses, which we looked for only afterwards, differ from those used by up to tenfold and lie nearer to ours, so these figures may overstate our errors up to twofold.", "series": ["The La–Pt system: Hall coefficients", "Crystals in P6_3mc with 2+6+6 La and 6 X in the primitive cell: Hall coefficients"], "doubts": ["Some of these results are doubtful; see the notes after them."], "with_the_phonons'_scattering": "Its phonons weren't calculated, so its stability is unchecked too.", "Hall_coefficient_at_295_K_for_assumed_scattering_1e-10_m3_C": {"r²SCAN": {"equal_mean_free_paths": {"field along a": 4.75, "field along c": -9.16, "mean": 0.116}, "equal_relaxation_times": {"field along a": 8.68, "field along c": -7.95, "mean": 3.14}}, "PBEsol": {"equal_mean_free_paths": {"field along a": 3.81, "field along c": -11.2, "mean": -1.2}, "equal_relaxation_times": {"field along a": 5.98, "field along c": -10.1, "mean": 0.631}}, "LAK": {"equal_mean_free_paths": {"field along a": 4.36, "field along c": -8.21, "mean": 0.173}, "equal_relaxation_times": {"field along a": 10.1, "field along c": -6.7, "mean": 4.48}}, "HSE06": {"equal_mean_free_paths": {"field along a": 7.26, "field along c": -15.7, "mean": -0.397}, "equal_relaxation_times": {"field along a": 10.6, "field along c": -14.9, "mean": 2.11}}, "r²SCAN with spin–orbit coupling": {"equal_mean_free_paths": {"field along a": 6.5, "field along c": 0.289, "mean": 4.43}, "equal_relaxation_times": {"field along a": 12.2, "field along c": 1.89, "mean": 8.73}}}, "its_mean_for_equal_paths": {"sign": "The methods disagree on its sign.", "range_across_methods_1e-10_m3_C": 5.63, "as_percent_of_their_mean_size": 450.0, "equal_times_give_the_opposite_sign_in": ["PBEsol", "HSE06"]}, "from_that_mean": {"r²SCAN with spin–orbit coupling": {"sign": "as of holes", "Hall_density_1e22_per_cm3": 1.41, "Hall_density_per_atom": 0.432, "Hall_mobility_for_each_nm_of_path_cm2_V_s": 1.16}}, "by_band_in_r²SCAN_for_equal_paths": {"about": "The bands near the Fermi level, upwards in energy, but for those with next to no part. Two that a screw axis sticks together on a face of the zone count as one.", "bands": [{"percent_of_the_conductivity": 0.0, "part_of_the_mean_Hall_coefficient_1e-10_m3_C": 0.011}, {"percent_of_the_conductivity": 25.9, "part_of_the_mean_Hall_coefficient_1e-10_m3_C": 7.01}, {"percent_of_the_conductivity": 62.4, "part_of_the_mean_Hall_coefficient_1e-10_m3_C": -0.772}, {"percent_of_the_conductivity": 11.6, "part_of_the_mean_Hall_coefficient_1e-10_m3_C": -6.13}, {"percent_of_the_conductivity": 0.0, "part_of_the_mean_Hall_coefficient_1e-10_m3_C": -0.007}]}, "magnetoresistance": {"about": "The rise of the resistivity in a field, in % and to no finer than 0.001, for equal paths. It depends only on the field times the path. A mean is over fields and currents along x, y and z. These values have no lab check.", "transverse_mean": {"r²SCAN": {"100 T nm": 5.5, "1000 T nm": 130.0}, "PBEsol": {"100 T nm": 5.7, "1000 T nm": 130.0}, "LAK": {"100 T nm": 5.4, "1000 T nm": 130.0}, "HSE06": {"100 T nm": 5.1, "1000 T nm": 120.0}, "r²SCAN with spin–orbit coupling": {"100 T nm": 6.2, "1000 T nm": 120.0}}, "longitudinal_mean": {"r²SCAN": {"100 T nm": 2.5, "1000 T nm": 36.0}, "PBEsol": {"100 T nm": 2.6, "1000 T nm": 36.0}, "LAK": {"100 T nm": 2.5, "1000 T nm": 36.0}, "HSE06": {"100 T nm": 2.4, "1000 T nm": 37.0}, "r²SCAN with spin–orbit coupling": {"100 T nm": 3.0, "1000 T nm": 37.0}}, "in_r²SCAN_at_100_T_nm": {"field along x": {"current along x": 3.2, "current along y": 7.1, "current along z": 2.9}, "field along y": {"current along x": 7.1, "current along y": 3.2, "current along z": 2.9}, "field along z": {"current along x": 6.5, "current along y": 6.5, "current along z": 1.2}}}, "Fermi_surface": {"r²SCAN": {"rho_lambda_1e-16_ohm_m2": {"along a": 39.2, "along c": 26.5, "mean": 33.8}, "mean_speed_1e5_m_s": 2.15, "ballistic_conductance_1e15_S_m2": {"(0001)": 0.261, "(10-10)": 0.201, "(11-20)": 0.205, "(10-11)": 0.24}}, "PBEsol": {"rho_lambda_1e-16_ohm_m2": {"along a": 40.5, "along c": 25.5, "mean": 33.9}, "mean_speed_1e5_m_s": 1.98, "ballistic_conductance_1e15_S_m2": {"(0001)": 0.264, "(10-10)": 0.197, "(11-20)": 0.199, "(10-11)": 0.244}}, "LAK": {"rho_lambda_1e-16_ohm_m2": {"along a": 37.5, "along c": 26.9, "mean": 33.1}, "mean_speed_1e5_m_s": 2.16, "ballistic_conductance_1e15_S_m2": {"(0001)": 0.262, "(10-10)": 0.209, "(11-20)": 0.213, "(10-11)": 0.241}}, "HSE06": {"rho_lambda_1e-16_ohm_m2": {"along a": 39.5, "along c": 27.5, "mean": 34.5}, "mean_speed_1e5_m_s": 2.49, "ballistic_conductance_1e15_S_m2": {"(0001)": 0.25, "(10-10)": 0.198, "(11-20)": 0.2, "(10-11)": 0.234}}, "r²SCAN with spin–orbit coupling": {"rho_lambda_1e-16_ohm_m2": {"along a": 46.8, "along c": 28.0, "mean": 38.2}, "mean_speed_1e5_m_s": 1.82, "ballistic_conductance_1e15_S_m2": {"(0001)": 0.238, "(10-10)": 0.171, "(11-20)": 0.174, "(10-11)": 0.218}}}, "at_0_K": {"Hall_coefficient_1e-10_m3_C": {"r²SCAN": {"equal_mean_free_paths": {"field along a": 11.3, "field along c": -25.4, "mean": -0.906}, "equal_relaxation_times": {"field along a": 14.1, "field along c": -13.6, "mean": 4.82}}}, "largest_change_of_a_component_with_finer_meshes_and_sheets_in_r²SCAN": {"equal_mean_free_paths": {"1e-10_m3_C": 0.039, "percent_of_the_largest_component": 0.2}, "equal_relaxation_times": {"1e-10_m3_C": 0.077, "percent_of_the_largest_component": 0.5}}}, "copper_calculated_likewise": {"Hall_coefficient_at_295_K_1e-10_m3_C": {"with_the_phonons'_scattering": {"r²SCAN": -0.399, "PBEsol": -0.389, "RPBE": -0.477}, "equal_mean_free_paths": {"r²SCAN": -0.357, "PBEsol": -0.358, "LAK": -0.35, "HSE06": -0.375}, "equal_relaxation_times": {"r²SCAN": -0.452, "PBEsol": -0.453, "LAK": -0.444, "HSE06": -0.472}}, "transverse_magnetoresistance_at_100_T_nm_percent": {"r²SCAN": 0.027, "PBEsol": 0.027, "LAK": 0.027, "HSE06": 0.028}}, "structure_in_r²SCAN": {"conventional_cell": {"lengths_A": [10.3492, 10.3492, 6.6199], "angles_deg": [90.0, 90.0, 120.0]}, "primitive_vectors_A": [[10.3492, 0.0, 0.0], [-5.1746, 8.9627, 0.0], [0.0, 0.0, 6.6199]], "fractional_sites": [["La", 0.3333, 0.6667, 0.9999], ["La", 0.6667, 0.3333, 0.4999], ["La", 0.1265, 0.8735, 0.2192], ["La", 0.1265, 0.253, 0.2192], ["La", 0.747, 0.8735, 0.2192], ["La", 0.8735, 0.1265, 0.7192], ["La", 0.8735, 0.747, 0.7192], ["La", 0.253, 0.1265, 0.7192], ["La", 0.4635, 0.5365, 0.528], ["La", 0.4635, 0.927, 0.528], ["La", 0.073, 0.5365, 0.528], ["La", 0.5365, 0.4635, 0.028], ["La", 0.5365, 0.073, 0.028], ["La", 0.927, 0.4635, 0.028], ["Pt", 0.1883, 0.8117, 0.769], ["Pt", 0.1883, 0.3766, 0.769], ["Pt", 0.6234, 0.8117, 0.769], ["Pt", 0.8117, 0.1883, 0.269], ["Pt", 0.8117, 0.6234, 0.269], ["Pt", 0.3766, 0.1883, 0.269]]}, "notes_on_the_results": {"doubts": ["In HSE06 the program warned of a possible lower state, with a gap or unpaired spins, though true metals can get that warning too. None was searched for.", "In r²SCAN its bands' parts of the mean Hall coefficient for equal paths nearly cancel, so unequal scattering could change even its sign.", "In r²SCAN and PBEsol the Hall tensor's terms change sharply with energy, which our row of energies may not resolve, so at 295 K it may be 10% off or more."]}, "run_times": ["r²SCAN relaxation of the crystal, with a search for lower electronic states, in our DFT code (20 atoms): 714 s on 32 vCPUs (AMD EPYC).", "r²SCAN Fermi sheets at 295 K, with their orbits in a magnetic field, in our DFT code, in which at least one calculation stopped for want of memory: 584 s on 16 vCPUs (Intel Xeon).", "r²SCAN Fermi sheets at 295 K, with their orbits in a magnetic field, in our DFT code (20 atoms): 195 s on 16 vCPUs (Intel Xeon).", "r²SCAN Fermi sheets at 0 K, with their orbits in a magnetic field, in our DFT code, 2 runs (20 atoms): 210 to 269 s each on 16 vCPUs (AMD EPYC, Intel Xeon).", "PBEsol Fermi sheets at 295 K, with their orbits in a magnetic field, in our DFT code, in which at least one calculation stopped for want of memory: 845 s on 16 vCPUs (Intel Xeon).", "PBEsol Fermi sheets at 295 K, with their orbits in a magnetic field, in our DFT code (20 atoms): 105 s on 16 vCPUs (Intel Xeon).", "LAK Fermi sheets at 295 K, with their orbits in a magnetic field, in our DFT code, in which at least one calculation stopped for want of memory: 332 s on 16 vCPUs (AMD EPYC).", "LAK Fermi sheets at 295 K, with their orbits in a magnetic field, in our DFT code (20 atoms): 101 s on 16 vCPUs (AMD EPYC).", "HSE06 Fermi sheets at 295 K, with their orbits in a magnetic field, in our DFT code, in which at least one calculation stopped for want of memory: 737 s on 16 vCPUs (AMD EPYC).", "HSE06 Fermi sheets at 295 K, with their orbits in a magnetic field, in our DFT code (20 atoms): 177 s on 16 vCPUs (AMD EPYC).", "r²SCAN with spin–orbit coupling Fermi sheets at 295 K, with their orbits in a magnetic field, in our DFT code, in which at least one calculation stopped for want of memory: 812 s on 16 vCPUs (AMD EPYC 9755).", "r²SCAN with spin–orbit coupling Fermi sheets at 295 K, with their orbits in a magnetic field, in our DFT code (20 atoms): 885 s on 16 vCPUs (Intel Xeon).", "r²SCAN Fermi sheets at 295 K, for the sum over their triangles, in our DFT code (20 atoms): 2,168 s on 16 vCPUs (Intel Xeon).", "PBEsol Fermi sheets at 295 K, for the sum over their triangles, in our DFT code (20 atoms): 1,039 s on 16 vCPUs (Intel Xeon).", "LAK Fermi sheets at 295 K, for the sum over their triangles, in our DFT code (20 atoms): 578 s on 16 vCPUs (AMD EPYC).", "HSE06 Fermi sheets at 295 K, for the sum over their triangles, in our DFT code (20 atoms): 2,913 s on 16 vCPUs (Intel Xeon).", "r²SCAN with spin–orbit coupling Fermi sheets at 295 K, for the sum over their triangles, in our DFT code, in which at least one calculation stopped for want of memory: 403 s on 16 vCPUs (Intel Xeon).", "r²SCAN with spin–orbit coupling Fermi sheets at 295 K, for the sum over their triangles, in our DFT code, in which at least one calculation stopped for want of memory: 719 s on 32 vCPUs (Intel Xeon).", "r²SCAN with spin–orbit coupling Fermi sheets at 295 K, for the sum over their triangles, in our DFT code (20 atoms): 5,262 s on 32 vCPUs (AMD EPYC)."]}